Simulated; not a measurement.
{"kind": "the pinning of a ferroelectric domain wall by a point defect", "material": "Hf₀.₅Zr₀.₅O₂ (ordered, in planes that alternate along a)", "phase": "the polar orthorhombic phase (Pca2₁), with its long axis a, its polar and spacer layers of oxygen stacked along b, and its polar axis c. Its non-polar parent is taken as the cubic fluorite", "condition": "on its own relaxed lattice", "wall": "head-to-tail 90° wall on (011), a twin that exchanges b and c, by the operation (a,c,b)", "domains": "B is A under the operation (a,c,b) about a cation's site of the cubic fluorite. The tetragonal pattern is the oxygen columns' alternating shift along a.", "route": "As the wall moves, each oxygen stays within its own tetrahedron of cations.", "defect": "La in place of Hf paired with a vacancy of O, with a charge of +1", "site": "at (0, 0, 0) and (0.25, −0.25, −0.25) of the non-polar parent's cell. The oxygen's site has 3 cation neighbours in A and 3 in B", "method": "Plane-wave PAW DFT at 0 K, with no applied field and no zero-point energy, in our DFT code, whose builds are named with the runs below. The main method is r²SCAN+rVV10, on whose forces the structures were relaxed. The periodic cell has 264 sites and two walls, and is 39 Å long. Its vectors are held at the clean cell's, midway through a step. The defect repeats every 8.9 Å along the wall, one to 75 Å², and every energy is for that area. A uniform background balances its charge, with no correction. Its images make a charged sheet, whose field can attract a wall that is more polarisable than a domain. One wall was put at 4 places, 3.6 Å apart. At each, the defect began on its own site, wherever the switching had carried that, and its diffusion wasn't searched. Deep in a domain the defect lies 11.9 Å or more from either wall. Each time DFT relaxed it, the learned potential PET-MAD then relaxed 11 shaken copies, and DFT tried the lowest other forms that it found, and those from the wall's other places, if any. PET-MAD also relaxed up to 22 starts each time with one nearby oxygen moved by about 1 Å. DFT tried up to three low forms from those, and any like forms from the other places, short of a hop, which lowered none of the structures. Switching carries one part of the defect along, and a wall that leaves it behind wasn't calculated. A wall's stated distance leaves out any slide or lean of under a fifth of a step. At its lowest place, the host's moves and any empty site count from a clean cell whose wall lies only about there, which can shift them by 0.1 Å or more. A climbing elastic band joins each place to the next. It began on the clean wall's path, and on another too where PET-MAD found a lower one from other orders of the moving rows. The values in r²SCAN, PBEsol, LDA and HSE06 are single points on the main method's structures, stretched to each one's own lattice, which tend to agree better than separate relaxations would. Our DFT code's energies are on a shifted 2×2×1 k-mesh, at a cutoff of 540 eV (510 in HSE06). Its search for lower electronic states was on for each of those points, which were closed shells, without spin.", "numerical_checks": "For 55 cases in AlN, GaN and ZnO, a cell of 1.5 or 2 times the area, with longer columns, changed 54 bindings by 0.012 eV on average (7% of their mean size, and 0.15 eV at most, though some under 0.04 eV rose by half or more), and one by 0.22 eV, or 46% (GaN's N vacancy with a charge of +3, which took another form in the wider cell). But the barrier through the defect, less the clean wall's, fell in 46 of the 47 that have one, on average by about 100% of its mean size, and in nine enough to change its sign. For three defects in PbTiO₃, at 2.25 times the area, those two changes were 27% and 87%. For six at HfO₂'s Pbca wall, at twice the area, they were 7% and 104%, and for a charged vacancy the second changed sign. At another of HfO₂'s (010) walls three bindings fell by 8 to 38%, most for a charged vacancy that had held the wall partway through a step. So barriers, and such bindings, hold only for the cell that is named. Other walls of fluorites, and the niobates, hadn't been compared so. In 16 cases VASP's bindings on the same structures differed by 4% on average. Three times as many shaken copies changed none of 15 defects in AlN, HfO₂ and PbTiO₃ by over 1 meV, but shakes can miss a lower form altogether. Only fluorites can have had such starts, and the method says if they did. ", "series": ["The head-to-tail 90° wall on (011), a twin that exchanges b and c, by the operation (a,c,b), moving so that each oxygen stays within its own tetrahedron of cations, in Hf₀.₅Zr₀.₅O₂ (ordered, in planes that alternate along a), on its own relaxed lattice, with a defect at (0, 0, 0) and (0.25, −0.25, −0.25) of the non-polar parent's cell, in a supercell of 264 sites, changing the defect", "The head-to-tail 90° wall on (011), a twin that exchanges b and c, by the operation (a,c,b), moving so that each oxygen stays within its own tetrahedron of cations, with La in place of a cation paired with a vacancy of O, with a charge of +1, at (0, 0, 0) and (0.25, −0.25, −0.25) of the non-polar parent's cell, in a supercell of 264 sites, changing the crystal"], "lab_check": "No measured wall energy, barrier or binding energy was found for HfO₂ or ZrO₂, so these values are unchecked. Of the first twelve 180° walls calculated in Hf₀.₅Zr₀.₅O₂, the main method's lowest is the one that is locally Pbca, which is the one that has been imaged (PMC8814215). That is a weak test, since earlier calculations agree. A preprint's line scans find more La at two of HfO₂'s walls than in the domains (arXiv:2603.15041), and our mark, set beforehand, was that La paired with a vacancy binds by over 0.05 eV at more than half of the walls. It does so at four of the six that were calculated, one of them by only 0.07 eV, and the other two give no binding, since the vacancy hops. That too is weak, as it tests only a sign, and our rule for telling a hop was settled after those runs.", "doubts": ["Some of these results are doubtful; see the notes after them."], "frame": "The wall lies in the xy plane, with the domain A above it and B below, and a step moves it upwards, so that B grows. From the non-polar parent, A's cations are shifted against its anions towards +x, and B's towards −x, and at a 90° wall both towards +z as well. A row is a line of atoms along x.", "meanings": "The binding energy is how far the lowest of the wall's places lies below the defect deep in the domain that it prefers. It's about zero or negative for a defect that repels the wall. It's counted from the named site, and another may be far lower even in a domain. The highest climb is the largest rise from any place to a later one as the wall passes, where steps beyond those calculated are taken to have the clean barrier.", "binding_energy_eV": {"r²SCAN+rVV10": 0.612, "r²SCAN": 0.569, "PBEsol": 0.584, "LDA": 0.641, "HSE06": 0.566}, "energy_deep_in_B_less_that_deep_in_A_eV": {"r²SCAN+rVV10": 0.0, "r²SCAN": -0.001, "PBEsol": 0.0, "LDA": 0.001, "HSE06": -0.002}, "clean_wall's_barrier_eV": {"r²SCAN+rVV10": 0.067, "r²SCAN": 0.054, "PBEsol": 0.068, "LDA": 0.088, "HSE06": 0.041}, "highest_climb_to_pass_the_defect_upwards_and_downwards_eV": {"r²SCAN+rVV10": [0.679, 0.679], "r²SCAN": [0.623, 0.624], "PBEsol": [0.653, 0.653], "LDA": [0.73, 0.729], "HSE06": [0.607, 0.609]}, "agreement": "The methods agree on the sign of the defect's binding energy to the wall, and span 12% of the largest value. The methods agree on the sign of the highest climb to pass the defect, in the harder direction, less the clean wall's barrier, and span 12% of the largest value.", "as_the_wall_passes": {"states": ["defect deep in A", "wall 1.6 Å below the pair's middle", "defect deep in B"], "energies_eV": {"r²SCAN+rVV10": [0.0, -0.612, 0.0], "r²SCAN": [0.0, -0.57, -0.001], "PBEsol": [0.0, -0.585, 0.0], "LDA": [0.0, -0.641, 0.001], "HSE06": [0.0, -0.568, -0.002]}}, "in_r²SCAN+rVV10": {"clean_wall_energy_mJ_per_m2": 290, "single_domain": {"lattice_Å": {"a": 5.251, "b": 5.039, "c": 5.063}, "change_of_polarisation_as_the_wall_passes_by_Berry_phases_µC_per_cm2": 76.5}, "deep_in_A": {"La in place of Hf": {"distances_to_the_nearest_counter_ions_Å": [2.19, 2.29, 2.35, 2.36, 2.4, 2.41, 2.82, 3.41], "Bader_charge": 2.12}, "a vacancy of O": {"distances_of_the_nearest_counter_ions_from_the_empty_site_Å": [2.18, 2.31, 2.35, 3.29]}, "from_the_first_part_to_the_second_Å": [-0.64, 0.65, -1.97], "furthest_move_of_a_host_atom": "O, by 0.42 Å"}, "deep_in_B": {"La in place of Hf": {"distances_to_the_nearest_counter_ions_Å": [2.19, 2.29, 2.35, 2.36, 2.4, 2.41, 2.82, 3.41], "Bader_charge": 2.12}, "a vacancy of O": {"distances_of_the_nearest_counter_ions_from_the_empty_site_Å": [2.18, 2.31, 2.35, 3.29]}, "from_the_first_part_to_the_second_Å": [0.64, 0.65, -1.98], "furthest_move_of_a_host_atom": "O, by 0.42 Å"}, "at_the_lowest_of_the_wall's_places": {"La in place of Hf": {"distances_to_the_nearest_counter_ions_Å": [2.19, 2.28, 2.36, 2.38, 2.38, 2.41, 2.77, 3.55], "Bader_charge": 2.12}, "a vacancy of O": {"distances_of_the_nearest_counter_ions_from_the_empty_site_Å": [2.05, 2.35, 2.56, 2.9]}, "from_the_first_part_to_the_second_Å": [-0.2, 0.73, -1.9], "furthest_move_of_a_host_atom": "O, by 0.43 Å"}}, "from_the_last_filled_level_to_the_first_empty_one_on_the_k-mesh_deep_in_A_deep_in_B_and_at_the_lowest_place_eV": {"about": "The charged sheet bends the bands across this cell, which can narrow these by 1 eV or more, and in a squat cell its images can widen them. So they're neither the crystal's gap nor a lone defect's level.", "r²SCAN+rVV10": [3.47, 3.49, 3.87], "HSE06": [4.52, 4.54, 4.94], "with_the_walls_and_no_defect": {"r²SCAN+rVV10": 4.63, "HSE06": 5.75}}, "structure_in_r²SCAN+rVV10": {"about": "The atoms within 3.9 Å of the first-named part of the defect at the lowest of the wall's places, in Å from it.", "atoms": ["La 0.000 0.000 0.000", "O 1.879 -0.927 -0.651", "O -1.829 -1.352 -0.160", "O 1.415 1.880 -0.178", "O 0.137 -1.575 1.777", "O -0.131 1.233 2.035", "O -1.924 1.451 -0.066", "O -0.145 -1.633 -2.233", "Zr 1.757 2.415 1.893", "Hf 0.113 -0.232 3.542", "O 3.061 0.668 1.672", "Hf -3.546 -0.206 -0.045", "Zr -1.739 -2.545 1.770", "O -1.873 -0.759 2.976", "O 1.286 -3.410 -0.052", "Zr -1.696 2.717 1.746", "Hf 3.644 -0.202 -0.023", "Zr 1.727 -2.645 -1.858", "Zr -1.982 2.579 -1.807", "Zr -1.832 -2.860 -1.744", "Zr 1.872 2.761 -1.883", "Zr 1.810 -2.845 1.922"]}, "notes_on_the_results": {"doubts": ["The potential steps by 0.17 V at the wall, and the periodic cell distorts that, which can move this charged defect's energies by about 0.08 eV.", "At 3 of its places the flat wall was no minimum, and all or part of it moved with no barrier.", "The wall rested on only one side of the defect, so no band passes it, and the highest climb is only an estimate from the clean barrier."]}, "run_times": ["r²SCAN+rVV10 relaxation of the unit cell in our DFT code, with starts or steps proposed by the learned potential PET-MAD, and its Berry phases (12 atoms): 67 s on 8 vCPUs (AMD EPYC).", "r²SCAN+rVV10 relaxations and elastic bands of a clean wall in our DFT code, with starts or steps proposed by the learned potential PET-MAD and a rough term for long-range fields (132 atoms): 2,234 s on 16 vCPUs (AMD EPYC).", "r²SCAN+rVV10 single points in our DFT code, with a search for lower electronic states, 3 runs (132 to 264 atoms): 2,066 to 3,320 s each on 16 vCPUs (Intel Xeon).", "r²SCAN+rVV10 relaxations and elastic bands of the clean wall in the defect's cell, in our DFT code, with starts or steps proposed by the learned potential PET-MAD (264 atoms): 5,645 s on 32 vCPUs (Intel Xeon).", "r²SCAN+rVV10 relaxations of the defect with the wall at one place, in our DFT code, with starts or steps proposed by the learned potential PET-MAD, 6 runs (263 atoms): 469 to 1,399 s each on 16 vCPUs (Intel Xeon).", "r²SCAN+rVV10 relaxations in our DFT code, where the defect's forms at the wall's places differed, from each other's (263 atoms): 9,774 s on 16 vCPUs (Intel Xeon).", "a search by the learned potential PET-MAD for forms of the defect with one anion moved far, and r²SCAN+rVV10 relaxations in our DFT code of any low ones, 6 runs: 292 to 413 s each on 16 vCPUs (AMD EPYC, Intel Xeon).", "r²SCAN relaxation of the unit cell in our DFT code, with starts or steps proposed by the learned potential PET-MAD, and its Berry phases (12 atoms): 382 s on 8 vCPUs (Intel Xeon).", "r²SCAN single points in our DFT code, with a search for lower electronic states, 2 runs (263 to 264 atoms): 1,437 to 1,920 s each on 16 vCPUs (AMD EPYC).", "PBEsol relaxation of the unit cell in our DFT code, with starts or steps proposed by the learned potential PET-MAD, and its Berry phases (12 atoms): 91 s on 8 vCPUs (AMD EPYC).", "PBEsol single points in our DFT code, with a search for lower electronic states, 2 runs (263 to 264 atoms): 333 to 416 s each on 16 vCPUs (AMD EPYC, Intel Xeon).", "LDA relaxation of the unit cell in our DFT code, with starts or steps proposed by the learned potential PET-MAD, and its Berry phases (12 atoms): 161 s on 8 vCPUs (Intel Xeon).", "LDA single points in our DFT code, with a search for lower electronic states, 2 runs (263 to 264 atoms): 424 to 632 s each on 16 vCPUs (AMD EPYC).", "HSE06 relaxation of the unit cell in our DFT code, with starts or steps proposed by the learned potential PET-MAD (12 atoms): 289 s on 8 vCPUs (Intel Xeon).", "HSE06 single points in our DFT code, with a search for lower electronic states, 2 runs (263 to 264 atoms): 3,789 to 8,632 s each on 32 vCPUs (AMD EPYC, Intel Xeon)."]}